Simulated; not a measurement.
{"formula": "TaNi15Ge4", "space_group": "P4/mmm", "property": "optical response and colour of a metal", "method": {"name": "r²SCAN", "program": "dft", "known_error": "In our tests on 21 metals, its reflectance near 633 nm missed the measured one by 4 percentage points in the median, but by 19 to 28 in copper, TiN and AuAl₂, and in an earlier test by 38 in VN."}, "notes": ["The spectrum is that of independent particles, without local fields or spin–orbit coupling. The free electrons' damping isn't calculated, but taken as 0.1 eV. The transitions between bands are smeared by 0.1 eV, and their lifetimes, which would smooth peaks and dips, are left out.", "A reflectance is a flat surface's at normal incidence, and the colour is that of its mirror reflection in daylight. They and ε are means over polarisations. The film is free-standing and has that mean ε, and the sunlight is AM1.5G. The sphere is far smaller than the wavelength, and a value for a range is a mean over photon energy.", "The lowest plasmon is taken as the first energy at which ε₁ rises through zero with an ε₂ under 2, or under 5 if that zero is sharp. The strongest peak of energy loss can lie far higher. Over 8 eV ε₁ often grazes zero, so the plasmon can be many eV wide, and another zero could have counted. Its energy hasn't been tested against measurement."], "structure": {"cell": {"a": 3.559, "c": 17.728}, "sites": [["Ta", "1a", 0, 0, 0], ["Ni", "1c", 0.5, 0.5, 0], ["Ni", "2e", 0, 0.5, 0.5], ["Ni", "2h", 0.5, 0.5, 0.2024], ["Ni", "2h", 0.5, 0.5, 0.4006], ["Ni", "4i", 0, 0.5, 0.1029], ["Ni", "4i", 0, 0.5, 0.3018], ["Ge", "2g", 0, 0, 0.2054], ["Ge", "2g", 0, 0, 0.4018]], "relaxed_in": "r²SCAN", "starting_structure": "a calculated one from the Alexandria database"}, "values": {"unscreened_plasma_energy_of_free_electrons_eV": 1.95, "least_unscreened_plasma_energy_over_polarisations_eV": 1.28, "polarisation_of_plasmon_and_onset": "across c", "lowest_plasmon_eV": 18.34, "interband_onset_eV": null, "reflectance_percent": {"450 nm": 55, "550 nm": 62, "633 nm": 67, "650 nm": 68}, "permittivity_at_633_nm": {"ε1": -12, "ε2": 28}, "interband_ε2": {"0.5 eV": 24, "0.75 eV": 47, "1 eV": 58, "1.25 eV": 70, "1.5 eV": 53, "2 eV": 26, "3 eV": 13, "5 eV": 8.6}, "plasmonic_quality_−ε1/ε2_at_633_nm": 0.42, "colour_CIELAB": {"L*": 83, "a*": 1, "b*": 7, "C*": 7}, "sunlight_absorbed_by_an_opaque_piece_percent": 36, "daylight_through_a_10_nm_film_percent": 19, "width_of_hyperbolic_range_eV": 0.0, "absorption_of_a_small_sphere_in_water_um2_per_um3": {"400 to 700 nm": 15, "700 to 1350 nm": 2.4}, "mean_interband_ε2_from_800_to_2500_nm": 54}, "ground_state": {"method": "r²SCAN", "program": "dft", "energy_above_hull_meV_per_atom": 0, "magnetic_order": "none"}, "notes_on_the_results": {"notes": ["The free electrons' plasma energy is 1.95 eV (2.2 across c and 1.3 along c). The plasmon is given for light polarised across c, where the crystal conducts best. That polarisation's ε₁ first rises through zero at 0.25 eV, but with an ε₂ of 51 that is too damped to count as a plasmon. The lowest zero that is sharp, or has little loss, is the plasmon at 18.34 eV.", "Up to 8 eV, the mean ε₂ of the transitions between bands has a local peak of 71 at 1.2 eV. For light polarised across c, the ε₂ of the transitions between bands is already over 1 at 0.3 eV, the lowest energy that is looked at, so no onset is given. A clear window, in which it stays under 1 just above the plasmon, is looked for only where the plasmon lies under 5 eV.", "The absorption of a small sphere of it in water has no strong, clear peak between 0.5 and 5 eV, but rises to 53 μm² per μm³ by 5 eV. The sphere's plasmon needs ε₁ near −3.5 and a small ε₂.", "From 4.53 eV to 5.01 eV, ε₁ is negative for one polarisation and positive for another, and that is the widest of several such stretches. But to count as hyperbolic it has to be larger in size than ε₂ in both, and no such range is 0.05 eV wide. Within that stretch it comes nearest at 4.84 eV, where ε is −0.44 + 8.6i across c and 0.89 + 9.4i along c."]}, "run_times": {"this_property": ["r²SCAN single point with independent-particle optics (20 atoms, 288 k-points, 327 bands, k·p interpolation between the k-points): 11 min on 4 vCPUs (Intel Xeon)."]}}